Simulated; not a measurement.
{"series": "The Rh–Y system: Hall coefficients", "what_changes": "the structure, and the share of Y where the formulas differ", "about": "These values are gathered from the members' own records, and the series may have further members that aren't given here. A pair of members is compared in the methods that have both. The methods disagree on it if two put it in opposite orders, each by more than any stated margin, and it's otherwise too close to tell if one is within that margin. Signs are counted likewise. A percentage is null where the mean size is within the margin. Agreement between methods doesn't show that they're right.", "quantities": [{"quantity": "the mean weak-field Hall coefficient at 295 K, for equal mean free paths, in 1e-10 m³/C", "methods_and_checks": ["Plane-wave PAW DFT, on perfect crystals at zero pressure, some of which may really be disordered, or stable only at another pressure or temperature. The main method is r²SCAN. Every method takes the main one's 0 K lattice. The transport is semiclassical, and the scattering isn't calculated: all states are assumed to have equal paths. The mean is a third of the Hall tensor's trace, and is negative for electrons. Our Hall coefficients missed their lab check, which was fixed beforehand for equal paths. In 15 nonmagnetic compounds at room temperature, two of them silicides and none an aluminide, the main method's differed from the measured ones by a median 59%, with one sign wrong, and 5 of 14 elements' signs were wrong too. For equal times the compounds' differed by 57%, with no sign wrong. With the phonons' own scattering they differed by 39%, with no sign wrong, in the 14 that gave a value. Most of the measurements are of films or were read off figures, and three doubtful ones were left out. Other studies of three of our worst misses, which we looked for only afterwards, differ from those used by up to tenfold and lie nearer to ours, so these figures may overstate our errors up to twofold."], "members": [{"member": "YRh5 (P6/mmm)", "note": "In HSE06 the program warned of a possible lower state, with a gap or unpaired spins, though true metals can get that warning too. None was searched for. In r²SCAN its bands' parts of the mean Hall coefficient for equal paths nearly cancel, so unequal scattering could change even its sign. In PBEsol the Hall tensor's terms change sharply with energy, which our row of energies may not resolve, so at 295 K it may be 10% off or more.", "r²SCAN": 0.701, "PBEsol": 0.642, "LAK": 0.717, "HSE06": 0.552, "r²SCAN with spin–orbit coupling": 0.763}, {"member": "YRh3 (P6_3/mmc)", "note": "In HSE06 the program warned of a possible lower state, with a gap or unpaired spins, though true metals can get that warning too. None was searched for. In r²SCAN its bands' parts of the mean Hall coefficient for equal paths nearly cancel, so unequal scattering could change even its sign.", "r²SCAN": -0.027, "PBEsol": -0.083, "LAK": 0.044, "HSE06": -0.007, "r²SCAN with spin–orbit coupling": -0.155}, {"member": "YRh2 (Fd-3m)", "note": "In HSE06 the program warned of a possible lower state, with a gap or unpaired spins, though true metals can get that warning too. None was searched for.", "r²SCAN": 2.28, "PBEsol": 2.58, "LAK": 2.28, "HSE06": 1.45, "r²SCAN with spin–orbit coupling": 2.33}, {"member": "YRh (Pm-3m)", "note": "The mean Hall coefficient's sign depends on the scattering: r²SCAN's for equal paths is the opposite of that for equal times and the phonons' own scattering in r²SCAN and PBEsol, and so may be wrong. In r²SCAN its bands' parts of the mean Hall coefficient for equal paths nearly cancel, so unequal scattering could change even its sign.", "r²SCAN": -0.258, "PBEsol": -0.607, "LAK": 0.246, "HSE06": 0.119, "r²SCAN with spin–orbit coupling": -0.133}], "agreement": {"margin": 0.05, "all methods": {"on_each_member's_sign": {"agree": 2, "disagree": 1, "too_close_to_tell": 1}, "on_each_pair's_order": {"agree": 5, "disagree": 1}}, "PBEsol against r²SCAN": {"on_each_member's_sign": {"agree": 3, "disagree": 0, "too_close_to_tell": 1}, "on_each_pair's_order": {"agree": 6, "disagree": 0}, "mean_difference": -0.041, "mean_absolute_difference_as_percent_of_the_mean_size": 23.4, "mean_absolute_difference_in_changes_between_members_as_percent_of_their_mean_size": 23.4}, "LAK against r²SCAN": {"on_each_member's_sign": {"agree": 2, "disagree": 1, "too_close_to_tell": 1}, "on_each_pair's_order": {"agree": 5, "disagree": 1}, "mean_difference": 0.148, "mean_absolute_difference_as_percent_of_the_mean_size": 18.1, "mean_absolute_difference_in_changes_between_members_as_percent_of_their_mean_size": 18.8}, "HSE06 against r²SCAN": {"on_each_member's_sign": {"agree": 2, "disagree": 1, "too_close_to_tell": 1}, "on_each_pair's_order": {"agree": 5, "disagree": 1}, "mean_difference": -0.145, "mean_absolute_difference_as_percent_of_the_mean_size": 42.1, "mean_absolute_difference_in_changes_between_members_as_percent_of_their_mean_size": 45.4}, "r²SCAN with spin–orbit coupling against r²SCAN": {"on_each_member's_sign": {"agree": 3, "disagree": 0, "too_close_to_tell": 1}, "on_each_pair's_order": {"agree": 5, "disagree": 0, "too_close_to_tell": 1}, "mean_difference": 0.0273, "mean_absolute_difference_as_percent_of_the_mean_size": 11.2, "mean_absolute_difference_in_changes_between_members_as_percent_of_their_mean_size": 9.2}}}, {"quantity": "the mean weak-field Hall coefficient at 295 K, for equal relaxation times, in 1e-10 m³/C", "methods_and_checks": ["Plane-wave PAW DFT, on perfect crystals at zero pressure, some of which may really be disordered, or stable only at another pressure or temperature. The main method is r²SCAN. Every method takes the main one's 0 K lattice. The transport is semiclassical, and the scattering isn't calculated: all states are assumed to have equal times. The mean is a third of the Hall tensor's trace, and is negative for electrons. Our Hall coefficients missed their lab check, which was fixed beforehand for equal paths. In 15 nonmagnetic compounds at room temperature, two of them silicides and none an aluminide, the main method's differed from the measured ones by a median 59%, with one sign wrong, and 5 of 14 elements' signs were wrong too. For equal times the compounds' differed by 57%, with no sign wrong. With the phonons' own scattering they differed by 39%, with no sign wrong, in the 14 that gave a value. Most of the measurements are of films or were read off figures, and three doubtful ones were left out. Other studies of three of our worst misses, which we looked for only afterwards, differ from those used by up to tenfold and lie nearer to ours, so these figures may overstate our errors up to twofold."], "members": [{"member": "YRh5 (P6/mmm)", "note": "In HSE06 the program warned of a possible lower state, with a gap or unpaired spins, though true metals can get that warning too. None was searched for. In r²SCAN its bands' parts of the mean Hall coefficient for equal paths nearly cancel, so unequal scattering could change even its sign. In PBEsol the Hall tensor's terms change sharply with energy, which our row of energies may not resolve, so at 295 K it may be 10% off or more.", "r²SCAN": 0.743, "PBEsol": 1.01, "LAK": 0.466, "HSE06": -0.136, "r²SCAN with spin–orbit coupling": 0.957}, {"member": "YRh3 (P6_3/mmc)", "note": "In HSE06 the program warned of a possible lower state, with a gap or unpaired spins, though true metals can get that warning too. None was searched for. In r²SCAN its bands' parts of the mean Hall coefficient for equal paths nearly cancel, so unequal scattering could change even its sign.", "r²SCAN": -0.148, "PBEsol": -0.287, "LAK": -0.126, "HSE06": -0.535, "r²SCAN with spin–orbit coupling": -0.107}, {"member": "YRh2 (Fd-3m)", "note": "In HSE06 the program warned of a possible lower state, with a gap or unpaired spins, though true metals can get that warning too. None was searched for.", "r²SCAN": 0.942, "PBEsol": 1.41, "LAK": 0.976, "HSE06": -0.399, "r²SCAN with spin–orbit coupling": 1.4}, {"member": "YRh (Pm-3m)", "note": "The mean Hall coefficient's sign depends on the scattering: r²SCAN's for equal paths is the opposite of that for equal times and the phonons' own scattering in r²SCAN and PBEsol, and so may be wrong. In r²SCAN its bands' parts of the mean Hall coefficient for equal paths nearly cancel, so unequal scattering could change even its sign.", "r²SCAN": 1.04, "PBEsol": 0.348, "LAK": 2.02, "HSE06": 1.84, "r²SCAN with spin–orbit coupling": -0.059}], "agreement": {"margin": 0.05, "all methods": {"on_each_member's_sign": {"agree": 1, "disagree": 3}, "on_each_pair's_order": {"agree": 2, "disagree": 3, "too_close_to_tell": 1}}, "PBEsol against r²SCAN": {"on_each_member's_sign": {"agree": 4, "disagree": 0}, "on_each_pair's_order": {"agree": 4, "disagree": 2}, "mean_difference": -0.024, "mean_absolute_difference_as_percent_of_the_mean_size": 54.5, "mean_absolute_difference_in_changes_between_members_as_percent_of_their_mean_size": 103.3}, "LAK against r²SCAN": {"on_each_member's_sign": {"agree": 4, "disagree": 0}, "on_each_pair's_order": {"agree": 6, "disagree": 0}, "mean_difference": 0.19, "mean_absolute_difference_as_percent_of_the_mean_size": 45.7, "mean_absolute_difference_in_changes_between_members_as_percent_of_their_mean_size": 100.5}, "HSE06 against r²SCAN": {"on_each_member's_sign": {"agree": 2, "disagree": 2}, "on_each_pair's_order": {"agree": 5, "disagree": 1}, "mean_difference": -0.452, "mean_absolute_difference_as_percent_of_the_mean_size": 118.6, "mean_absolute_difference_in_changes_between_members_as_percent_of_their_mean_size": 183.8}, "r²SCAN with spin–orbit coupling against r²SCAN": {"on_each_member's_sign": {"agree": 3, "disagree": 1}, "on_each_pair's_order": {"agree": 3, "disagree": 2, "too_close_to_tell": 1}, "mean_difference": -0.0965, "mean_absolute_difference_as_percent_of_the_mean_size": 63.1, "mean_absolute_difference_in_changes_between_members_as_percent_of_their_mean_size": 128.7}}}, {"quantity": "the transverse magnetoresistance at 295 K, in 10 T and for a path of 10 nm, in %", "methods_and_checks": ["Plane-wave PAW DFT, on perfect crystals at zero pressure, some of which may really be disordered, or stable only at another pressure or temperature. The main method is r²SCAN. Every method takes the main one's 0 K lattice. The transport is semiclassical, and the scattering isn't calculated: all states are assumed to have equal paths. It's a mean over three axes at right angles, and has no lab check."], "members": [{"member": "YRh5 (P6/mmm)", "note": "In HSE06 the program warned of a possible lower state, with a gap or unpaired spins, though true metals can get that warning too. None was searched for.", "r²SCAN": 3.7, "PBEsol": 3.8, "LAK": 3.6, "HSE06": 3.5, "r²SCAN with spin–orbit coupling": 2.9}, {"member": "YRh3 (P6_3/mmc)", "note": "In HSE06 the program warned of a possible lower state, with a gap or unpaired spins, though true metals can get that warning too. None was searched for.", "r²SCAN": 3.7, "PBEsol": 3.9, "LAK": 3.7, "HSE06": 3.6, "r²SCAN with spin–orbit coupling": 4.8}, {"member": "YRh2 (Fd-3m)", "note": "In HSE06 the program warned of a possible lower state, with a gap or unpaired spins, though true metals can get that warning too. None was searched for.", "r²SCAN": 2.6, "PBEsol": 2.7, "LAK": 2.6, "HSE06": 2.5, "r²SCAN with spin–orbit coupling": 2.1}, {"member": "YRh (Pm-3m)", "r²SCAN": 3.8, "PBEsol": 4.1, "LAK": 3.5, "HSE06": 3.4, "r²SCAN with spin–orbit coupling": 3.5}], "agreement": {"margin": 0.01, "all methods": {"on_each_member's_sign": {"agree": 4, "disagree": 0}, "on_each_pair's_order": {"agree": 3, "disagree": 2, "too_close_to_tell": 1}}, "PBEsol against r²SCAN": {"on_each_member's_sign": {"agree": 4, "disagree": 0}, "on_each_pair's_order": {"agree": 5, "disagree": 0, "too_close_to_tell": 1}, "mean_difference": 0.175, "mean_absolute_difference_as_percent_of_the_mean_size": 5.1, "mean_absolute_difference_in_changes_between_members_as_percent_of_their_mean_size": 19.4}, "LAK against r²SCAN": {"on_each_member's_sign": {"agree": 4, "disagree": 0}, "on_each_pair's_order": {"agree": 3, "disagree": 2, "too_close_to_tell": 1}, "mean_difference": -0.1, "mean_absolute_difference_as_percent_of_the_mean_size": 2.9, "mean_absolute_difference_in_changes_between_members_as_percent_of_their_mean_size": 27.8}, "HSE06 against r²SCAN": {"on_each_member's_sign": {"agree": 4, "disagree": 0}, "on_each_pair's_order": {"agree": 3, "disagree": 2, "too_close_to_tell": 1}, "mean_difference": -0.2, "mean_absolute_difference_as_percent_of_the_mean_size": 5.8, "mean_absolute_difference_in_changes_between_members_as_percent_of_their_mean_size": 27.8}, "r²SCAN with spin–orbit coupling against r²SCAN": {"on_each_member's_sign": {"agree": 4, "disagree": 0}, "on_each_pair's_order": {"agree": 4, "disagree": 1, "too_close_to_tell": 1}, "mean_difference": -0.125, "mean_absolute_difference_as_percent_of_the_mean_size": 19.6, "mean_absolute_difference_in_changes_between_members_as_percent_of_their_mean_size": 163.9}}}]}